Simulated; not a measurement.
{"formula": "Na3CeAc2S6", "space_group": "C2/m", "property": "magnetic ordering temperature, exchange couplings and magnons", "method": {"name": "r²SCAN+rVV10 fit to collinear orders' energies, with a classical Monte Carlo", "program": "The DFT code and UppASD 6.0.2", "known_error": "Our tests had too few crystals with such spins to give its error."}, "notes": ["These values belong to the calculated collinear order, which may well not be the real one, and another order would have others.", "The couplings are from the energies of collinear orders, with the relaxed crystal held. 10 runs were made, in cells of up to 24 atoms. The k-meshes have 16 to 18 points.", "The Curie–Weiss temperature is much rougher than an ordering temperature, and can have the wrong sign where couplings compete.", "With the same couplings, quantum spins S would have mean-field and Curie–Weiss temperatures (S + 1)/S times as large as these classical ones.", "The remaining notes are on the crystal's structure and ground state.", "r²SCAN leaves the 4f electron of trivalent Ce at the Fermi level, which can make an insulator a metal. A partly filled 4f shell has several states in r²SCAN, and a calculation can end in one that is up to 0.1 eV per atom above the lowest.", "r²SCAN+rVV10 can choose the wrong magnetic order, or give one to a crystal that really has none."], "caution": "The crystal's structure or ground state is in some doubt; see the notes after the results.", "structure": {"cell": {"a": 7.417, "b": 12.852, "c": 7.026, "beta": 110.57}, "sites": [["Na", "2a", 0, 0, 0], ["Na", "4g", 0, 0.3361, 0], ["Ce", "2d", 0, 0.5, 0.5], ["Ac", "4h", 0, 0.1669, 0.5], ["S", "4i", 0.2571, 0, 0.7403], ["S", "8j", 0.2426, 0.3385, 0.7437]], "relaxed_in": "r²SCAN+rVV10", "starting_structure": "a calculated one from the Alexandria database"}, "values": {"curie_temperature_K": null}, "ground_state": {"method": "r²SCAN+rVV10", "program": "dft", "energy_above_hull_meV_per_atom": 8, "magnetic_order": "ferromagnetic", "kind_of_order_is_decided_in_this_method": false}, "notes_on_the_results": {"notes": ["Because of the f moments of Ce, none of the figures below is given as a value.", "They are fitted to E = −Σ J e·e over pairs of unit vectors, so a positive J favours parallel spins. There are 5 couplings, out to 9.3 Å, which take in those of longer bonds. They have as many terms as there are energies, so nothing tests the fit. The spins are Ce 1.0 μB, by the orders' net moments. Spin–orbit coupling is left out, and the functional describes the f moments of Ce badly, so what follows may be far from the truth.", "The chief couplings in meV, each with the first atom's number of such neighbours: Ce–Ce +0.01 (2 at 7.03 Å), +0.05 (6 at 7.42 Å), −0.01 (2 at 8.23 Å), 0.00 (4 at 9.28 Å).", "All of one atom's couplings add up to: Ce +0.33 meV.", "In the model this order is stable against every small turn, so no spiral, canting or other order lies lower.", "In a classical Monte Carlo (UppASD) it orders at 0.80 K, against 1.3 K in mean field. The Curie–Weiss temperature is +1.3 K for these classical spins.", "Magnons, by UppASD's linear spin-wave theory without anisotropy: their band is 1.0 meV wide, and the stiffness D of ħω = Dq² is 3.1 meV Å², the geometric mean of three principal values that run from 0.42 to 8.8. That is an exchange stiffness A of 0.00 pJ/m.", "The remaining notes are on the crystal's structure and ground state.", "The magnetic order is undecided, since the lowest states are too close to rank with confidence. The spins lie 7.0 Å or more apart and hardly couple, so they would be paramagnetic at all but the lowest temperatures.", "Beside the open 4f shell of trivalent Ce, the gap in r²SCAN+rVV10 usually opens at the 4f levels, and one of this size was typically a third of HSE06's in our tests."]}, "run_times": {"this_property": ["r²SCAN+rVV10 single point, 10 runs (24 atoms, spin-polarised): from 26 s (16 k-points) to 95 s (18 k-points) on 16 vCPUs, summing to 11 min.", "UppASD, classical Heisenberg Monte Carlo temperature scan with the model's ground state and spin waves (1 spin and 7 couplings per cell, supercells of some thousands of spins): 25 s on 16 vCPUs (AMD EPYC).", "Together these used 3.1 vCPU-hours."]}}